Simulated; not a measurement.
{"formula": "AgInSnS4", "space_group": "Imma", "property": "Seebeck coefficient against doping and temperature", "of": {"carriers": "holes"}, "method": {"name": "Boltzmann equation at a constant relaxation time, on r²SCAN's bands with spin–orbit coupling", "program": "The DFT code and BoltzTraP2 26.3.1", "known_error": "In our tests on 18 doped crystals with gaps under 1 eV in r²SCAN, it missed 76 measured coefficients by 24 μV/K in the median, and nine in ten by under 100."}, "notes": ["BoltzTraP2 interpolated the bands from 424 k-points that symmetry leaves distinct, and misses further points near the edges by about 4 meV.", "Each mass is that of one parabolic band with as many holes and the same conductivity or Seebeck coefficient. Those are of the holes alone, and count the undoped crystal's own among them.", "The values without an axis are for grains of all orientations side by side.", "While one sign of carrier conducts, the coefficient depends on how the relaxation time changes with energy, and not on its length. The second set of values has scattering in proportion to the density of states, which in doped crystals missed measurements by more, nearly always falling short, and sometimes had the wrong sign.", "Doping only moves the Fermi level in the static crystal's bands, which is crude at 10²¹ per cm³. Phonon drag and polarons are left out, and whether the crystal can be so doped or so heated isn't calculated.", "The remaining notes are on the crystal's structure and ground state.", "r²SCAN puts Cu's and Ag's filled d levels too high, so such a compound's gap is typically 0.6 to 1.1 eV too narrow, and can close."], "caution": "Some of these results are doubtful; see the notes after them.", "structure": {"cell": {"a": 7.65, "b": 7.657, "c": 10.825}, "sites": [["Ag", "4e", 0, 0.25, 0.6177], ["In", "4a", 0, 0, 0], ["Sn", "4c", 0.25, 0.25, 0.25], ["S", "8h", 0, 0.0186, 0.2457], ["S", "8i", 0.2324, 0.25, 0.014]], "relaxed_in": "r²SCAN", "starting_structure": "a calculated one from the Materials Project"}, "values": {"net_doping_per_cm3": [1e+18, 1e+19, 1e+20, 1e+21], "seebeck_coefficient_microvolt_per_K": {"300 K": [680, 482, 291, 117], "600 K": [770, 573, 376, 185], "900 K": [141, 605, 423, 229]}, "seebeck_coefficient_with_scattering_by_density_of_states_microvolt_per_K": {"300 K": [557, 360, 174, 48], "600 K": [587, 491, 296, 124], "900 K": [-517, -131, 354, 186]}, "seebeck_coefficient_by_axis_microvolt_per_K": {"a": {"300 K": [653, 456, 267, 107], "600 K": [760, 562, 366, 179], "900 K": [288, 602, 414, 221]}, "b": {"300 K": [722, 524, 326, 129], "600 K": [784, 587, 389, 193], "900 K": [-2, 608, 434, 239]}, "c": {"300 K": [711, 513, 317, 124], "600 K": [778, 580, 382, 187], "900 K": [91, 608, 428, 234]}}, "conductivity_over_relaxation_time_1e18_per_ohm_m_s": {"300 K": [0.03, 0.3, 2.9, 23], "600 K": [0.019, 0.19, 1.9, 16], "900 K": [0.03, 0.14, 1.4, 13]}, "conductivity_over_relaxation_time_by_axis_1e18_per_ohm_m_s": {"a": {"300 K": [0.052, 0.52, 4.9, 33], "600 K": [0.028, 0.28, 2.8, 23], "900 K": [0.036, 0.2, 2.0, 18]}, "b": {"300 K": [0.017, 0.17, 1.8, 17], "600 K": [0.013, 0.13, 1.3, 12], "900 K": [0.028, 0.11, 1.0, 9.7]}, "c": {"300 K": [0.021, 0.21, 2.2, 20], "600 K": [0.015, 0.15, 1.5, 14], "900 K": [0.027, 0.12, 1.2, 11]}}, "undoped_seebeck_coefficient_microvolt_per_K": {"600 K": -520, "900 K": -358}, "undoped_seebeck_coefficient_with_scattering_by_density_of_states_microvolt_per_K": {"600 K": -704, "900 K": -440}, "undoped_seebeck_coefficient_by_axis_microvolt_per_K": {"a": {"600 K": -384, "900 K": -281}, "b": {"600 K": -611, "900 K": -406}, "c": {"600 K": -554, "900 K": -381}}, "undoped_conductivity_over_relaxation_time_1e18_per_ohm_m_s": {"600 K": 0.0013, "900 K": 0.046}, "undoped_conductivity_over_relaxation_time_by_axis_1e18_per_ohm_m_s": {"a": {"600 K": 0.0013, "900 K": 0.045}, "b": {"600 K": 0.0014, "900 K": 0.049}, "c": {"600 K": 0.0012, "900 K": 0.043}}, "undoped_carriers_of_each_sign_per_cm3": {"600 K": 9100000000000000.0, "900 K": 4e+17}, "fermi_level_below_the_valence_band_top_eV": {"300 K": [-0.13, -0.07, -0.01, 0.07], "600 K": [-0.34, -0.22, -0.1, 0.03], "900 K": [-0.56, -0.39, -0.21, -0.02]}, "conductivity_mass_in_electron_masses": {"300 K": [0.93, 0.94, 0.96, 1.2], "600 K": [1.5, 1.5, 1.5, 1.7], "900 K": [2.0, 2.0, 2.0, 2.2]}, "seebeck_mass_in_electron_masses": {"300 K": [4.2, 4.3, 4.4, 4.4], "600 K": [4.3, 4.3, 4.3, 4.2], "900 K": [4.2, 4.2, 4.2, 4.1]}, "highest_power_factor_over_relaxation_time_1e10_W_per_m_K2_s": {"300 K": 37, "600 K": 55, "900 K": 68}, "doping_at_that_power_factor_per_cm3": {"300 K": 5e+20, "600 K": 1e+21, "900 K": 1e+21}, "seebeck_coefficient_at_that_power_factor_microvolt_per_K": {"300 K": 168, "600 K": 185, "900 K": 229}, "gap_of_these_bands_eV": 0.92}, "ground_state": {"method": "r²SCAN", "program": "dft", "energy_above_hull_meV_per_atom": 0, "magnetic_order": "none"}, "notes_on_the_results": {"notes": ["The undoped crystal's own electrons and holes change the coefficient by 10 μV/K or more up to 10¹⁹ per cm³ at 900 K, and the second set's often at heavier doping and lower temperature too. Those values hang on the gap, and on giving electrons and holes the same relaxation time. r²SCAN usually makes a gap too narrow. HSE06 gives these bands a gap of 1.45 eV.", "The bands have a gap of 0.92 eV, against a gap of 0.92 eV without spin–orbit coupling.", "Within 0.3 eV of their top, the valence bands have maxima at a point near k = (0, 0.47, 0) (2 valleys), at a point near k = (0.25, 0.25, 0.5) (8 valleys, 0.04 eV lower), at a point near k = (0.52, 0, 0.02) (2 valleys, 0.05 eV lower) and at the zone-boundary point k = (0.5, 0, 0.5) (2 valleys, 0.15 eV lower). Here k is in the reciprocal axes of the conventional cell. Valleys with a barrier of under 15 meV between them count as one.", "The undoped values hang on the gap, and the coefficient above all on the assumption that electrons and holes have the same relaxation time. At 600 K they hold only for a perfect crystal, since a real one's defects can outnumber so few carriers. At 600 K the coefficient can be tens of μV/K off, since the sums count no state over 18 kT from the Fermi level. At 300 K the gap is too wide for the sums to give them.", "The highest power factor is sought among the dopings of 10¹⁷ to 10²¹ per cm³ that give the coefficient the carriers' own sign, and leave the Fermi level within 0.5 eV of the gap. At 600 and 900 K it is still rising at one of those limits."]}, "run_times": {"this_property": ["r²SCAN+SOC single point with band energies, 4 runs (14 atoms, 4×4×4 k-mesh): from 10 s (bands at 4 k-points) to 92 s (bands at 261 k-points) on 16 vCPUs (AMD EPYC), summing to 3.0 min.", "BoltzTraP2, band interpolation and Boltzmann transport (14 atoms, 14 bands, 424 irreducible k-points): 15 s on 4 vCPUs (AMD EPYC).", "BoltzTraP2, band interpolation and search for valleys (14 atoms, 14 bands, 424 irreducible k-points): 12 s on 4 vCPUs (AMD EPYC).", "Together these used 50 vCPU-minutes."]}}